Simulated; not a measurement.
{"formula": "RbMn2Cl5", "space_group": "Cmcm", "property": "lattice thermal conductivity", "of": {"temperature_K": 600}, "method": {"name": "the phonons' Boltzmann equation with three-phonon, four-phonon and isotope scattering but none by spins, and wave-like tunnelling between branches, on forces from r²SCAN+U+rVV10", "program": "The DFT code, phono3py 4.13 and FourPhonon 1.3, with our own scripts for the force constants", "known_error": "In our tests near 300 K, some in PBEsol, crystals that were too anharmonic for this method or had imaginary modes came out at 0.3 to 4 times the measured value."}, "notes": ["The crystal is taken as perfectly ordered, and any mixing of its elements on one kind of site, as in a solid solution, would usually lower the conductivity, and greatly if their masses differ widely.", "An element's sites are numbered in the order in which the structure lists them.", "Wavevectors q are in the reciprocal axes of the conventional cell.", "The remaining notes are on the crystal's structure and ground state.", "In our tests on five chlorides and bromides, the gap in r²SCAN with a U was up to 1.5 eV too narrow.", "r²SCAN+U+rVV10 can choose the wrong magnetic order, or give one to a crystal that really has none."], "caution": "Some of these results are doubtful; see the notes after them.", "structure": {"cell": {"a": 5.289, "b": 11.675, "c": 12.788}, "sites": [["Rb", "4c", 0, 0.0045, 0.25], ["Mn", "8f", 0, 0.3532, 0.0578], ["Cl", "4c", 0, 0.2887, 0.25], ["Cl", "8f", 0, 0.1614, 0.5349], ["Cl", "8f", 0, 0.4459, 0.6183]], "relaxed_in": "r²SCAN+U+rVV10 (U = 1.7 eV on Mn)", "starting_structure": "a calculated one from the Alexandria database"}, "values": {"conductivity_W_per_m_K": null}, "ground_state": {"method": "r²SCAN+U+rVV10", "program": "dft", "energy_above_hull_meV_per_atom": 37, "magnetic_order": "antiferromagnetic"}, "notes_on_the_results": {"notes": ["The conductivity isn't settled, since in displacements as large as thermal motion's at 600 K the cubic forces are 33.8% of the harmonic ones, and we trust force constants of the lattice at rest only up to 30%. The fitted force constants give no imaginary phonon.", "Its phonons' widths are on average 17.7% of their frequencies, counting none as over 100%, where we trust this perturbation theory only up to 8%. The solution itself came to 0.64 W/(m K), as a mean over directions. That and the figures below may be far off, and count as no values. In our tests, crystals that were too anharmonic mostly came out at 0.4 to 0.9 times their measured conductivities, but CuI at 4 times. The force constants were fitted to the forces in 46 randomly displaced supercells, with Born charges found by perturbation theory with PBEsol+U, on the crystal as relaxed in that, with a U of 3.9 eV on Mn.", "By direction, the solution came to 0.63 W/(m K) along a, 0.63 along b and 0.65 along c.", "The forces are those of the antiferromagnetic state that was calculated, at 0 K. Its spins then have less symmetry than the crystal, so the fit averages the force constants over their domains, and misses the harmonic forces by 0.4%. Heat that the spins carry is left out, and so is their scattering of phonons. That scattering would lower the lattice's part, above all where the spins are disordered. In our test at 300 K, MnF₂, MnO and MnTe, and NiO and Fe₂O₃ with a U, came out at 0.7 to 1.4 times their measured conductivities, but Cr₂O₃ at 3.4 times.", "The heat capacity is 1.66 MJ/(m³ K). In displacements as large as classical thermal motion's, the cubic forces are 34% of the harmonic ones. The strongest bonds set that figure, which says little of a loosely held atom. Over all the modes, most of which carry little heat, the phonons' widths are on average 17.7% of their frequencies. Four-phonon collisions make 21% of the scattering of those that carry the heat.", "Half of the heat is carried by phonons below 34 cm⁻¹, and nine tenths below 113, in a spectrum that reaches 286. Half is carried by free paths of over 6.2 nm, in modes that hold 0.59% of the heat capacity. Half is carried by phonons that are faster than 2.0 km/s, and half by those that live longer than 2.2 ps. These medians follow whichever modes still carry the heat, so more scattering can raise them.", "By frequency, in steps of 20 cm⁻¹ from zero, the shares of the heat are 23, 36, 17, 6, 6, 4, 2, 2 and 1%, with 4% above 180. By branch, counted from the lowest at each wavevector, the first 6 carry 24, 22, 20, 4, 5 and 1%, and the other 42 together 23%.", "These are the 8 modes with the largest shares of the heat on this mesh of 450 wavevectors, each with its number of equivalent wavevectors, its frequency, speed and lifetime, and their joint share: branch 2 at q = (0, 1/5, 0), ×2, 12 cm⁻¹, 2.1 km/s, 32 ps, 3.4%; branch 3 at q = (0, 1/5, 0), ×2, 21 cm⁻¹, 3.6 km/s, 8.9 ps, 2.9%; branch 3 at q = (0, 0, 1/5), ×2, 23 cm⁻¹, 4.2 km/s, 6.9 ps, 2.7%; branch 3 at q = (0, 1/5, 1/5), ×4, 29 cm⁻¹, 3.7 km/s, 4.5 ps, 2.7%; branch 1 at q = (1/9, 0, 0), ×2, 14 cm⁻¹, 2.0 km/s, 21 ps, 2.6%; branch 1 at q = (0, 0, 1/5), ×2, 10 cm⁻¹, 2.0 km/s, 30 ps, 2.6%; branch 3 at q = (1/9, 1/5, 1/5), ×8, 42 cm⁻¹, 3.8 km/s, 2.0 ps, 2.5%; branch 1 at q = (0, 1/5, 0), ×2, 11 cm⁻¹, 1.9 km/s, 27 ps, 2.4%. The modes nearest Γ also stand for the longer waves that the mesh misses, so their shares, and those of the lowest frequencies, depend on the mesh. The four-phonon rates are sampled at random, so the lifetime and share of a mode that is scattered mostly that way can be far off.", "It would be 15% higher without four-phonon scattering, the same with one isotope of each element, and the same by relaxation times, which treat every collision as resisting the flow. Tunnelling between modes gives 49% of it, or 0.31 W/(m K), which is left out of the shares of the heat above. Our own correction for the longest sound waves, which phono3py's mesh samples poorly, gives 8% of the conductivity. In grains of 100 nm, whose walls scatter every phonon, it is 0.60 W/(m K), or 94% as much. That includes 0.31 W/(m K) of tunnelling, which was calculated again with the walls' scattering added to the modes' widths. Of the heat in those grains, tunnelling aside, half is carried below 38 cm⁻¹ and nine tenths below 122, and the lowest three branches carry 61%. With tunnelling, the conductivity within such a grain is 0.60 W/(m K) along a, 0.58 along b and 0.61 along c. Tunnelling isn't calculated again for the mean values without four-phonon scattering and with one isotope of each element, but is held at 0.31 W/(m K).", "By the fitted force constants, the lowest optical mode at Γ is 40 cm⁻¹, moving the atoms mostly along b, with 61% of its kinetic energy on Cl (32% on Cl2 and 26% on Cl3) and 38% on Mn; and the lowest mode of the waves that double the cell, at q = (0, 0, 1/2), is 25 cm⁻¹, moving the atoms mostly along b, with 48% of its kinetic energy on Cl (21% on Cl2 and 20% on Cl3), 31% on Mn and 21% on Rb. Under 40 cm⁻¹ the fit can be off by tens of cm⁻¹, and can hide a weak instability. A mode can be low because its atoms are heavy, so these shares needn't show which atom is held most loosely.", "At 600 K its phonons are strongly damped. Heat then also shifts their frequencies, which is left out, and can change the value by a third or more.", "A separate calculation of its harmonic spectrum, by frozen waves, found no imaginary mode at its own wavevectors."]}, "run_times": {"this_property": ["Drawing of randomly displaced supercells: 2 s on 4 vCPUs (AMD EPYC).", "r²SCAN+U+rVV10 single point, 50 runs (spin-polarised): from 13 s (96 atoms, 2 k-points) to 2.6 min (160 atoms, 2 k-points) on 16 vCPUs, summing to 47 min.", "PBEsol+U single point (32 atoms, 12 k-points, spin-polarised): 49 s on 4 vCPUs (Intel Xeon).", "PBEsol+U single point (32 atoms, 48 k-points, spin-polarised): 34 s on 16 vCPUs (Intel Xeon).", "PBEsol+U relaxation (32 atoms, 12 k-points, spin-polarised, 5 steps): 25 s on 16 vCPUs (Intel Xeon).", "PBEsol+U single point with band energies, 2 runs (32 atoms, 48 k-points, spin-polarised): 20 s (bands at 22 k-points) and 97 s (bands at 64 k-points) on 16 vCPUs.", "PBEsol+U DFPT permittivity and Born charges with their ground state (32 atoms, 12 k-points, further k-points of its own for the field's response, spin-polarised): 1.7 min on 16 vCPUs (Intel Xeon).", "phono3py and FourPhonon, phonon Boltzmann transport with three-phonon scattering and randomly sampled four-phonon processes, after a fit of force constants to given forces (16 atoms, 450 three-phonon q-points): 3.3 min on 16 vCPUs (AMD EPYC).", "Together these used 15 vCPU-hours."]}}